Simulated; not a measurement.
{"series": "added X (7.9 per nm², or 1/2 for each (1×1) cell of the unreconstructed face), on bare Ru(0001)", "what_changes": "the halogen X", "about": "These values are gathered from the members' own records, and the series may have further members that aren't given here. A pair of members is compared in the methods that have both. The methods disagree on it if two put it in opposite orders, each by more than any stated margin, and it's otherwise too close to tell if one is within that margin. Signs are counted likewise. A percentage is null where the mean size is within the margin. Agreement between methods doesn't show that they're right.", "quantities": [{"quantity": "the mean energy of 1/2 X₂(g) → X(surface), in eV", "methods_and_checks": ["r²SCAN+rVV10, on the lowest structures that a search on learned potentials and DFT's relaxations found. A mean or a change counts from the starting surface. RPBE and rev-vdW-DF2 are single points on the r²SCAN+rVV10 structures and lattice, and of those only rev-vdW-DF2 has dispersion. The cell keeps the untreated lattice, so a modified layer can be strained. Energies have no zero-point, thermal or spin–orbit terms, and none is a barrier. Against measurements, r²SCAN+rVV10 overbound atoms on metals by a mean 12% of their bonds (28% for halogens), where RPBE erred by 5%, and its shifts of levels were off by 38%. Both missed our marks."], "members": [{"member": "F", "note": "The added atoms lie on the surface, and break none of its back bonds.", "r²SCAN+rVV10": -3.27, "RPBE": -2.67, "rev-vdW-DF2": -3.03}, {"member": "Cl", "note": "The added atoms lie on the surface, and break none of its back bonds.", "r²SCAN+rVV10": -2.48, "RPBE": -1.67, "rev-vdW-DF2": -2.23}, {"member": "Br", "note": "The added atoms lie on the surface, and break none of its back bonds.", "r²SCAN+rVV10": -2.26, "RPBE": -1.38, "rev-vdW-DF2": -2.01}, {"member": "I", "note": "The added atoms lie on the surface, and break none of its back bonds. Of the added I, 2 pairs lie only 3.13 to 3.29 Å apart, against 2.67 in I₂(g). That is beyond our limit for a bond, and they may be partly bonded or only crowded. DFT also reached a lower structure, which doesn't count, as I had come off it. The lowest that doesn't count lies 0.51 eV a cell below this one (5% of the first reaction's size).", "r²SCAN+rVV10": -1.86, "RPBE": -0.94, "rev-vdW-DF2": -1.67}], "agreement": {"margin": 0.03, "all methods": {"on_each_member's_sign": {"agree": 4, "disagree": 0}, "on_each_pair's_order": {"agree": 6, "disagree": 0}}, "RPBE against r²SCAN+rVV10": {"on_each_member's_sign": {"agree": 4, "disagree": 0}, "on_each_pair's_order": {"agree": 6, "disagree": 0}, "mean_difference": 0.802, "mean_absolute_difference_as_percent_of_the_mean_size": 32.5, "mean_absolute_difference_in_changes_between_members_as_percent_of_their_mean_size": 23.1}, "rev-vdW-DF2 against r²SCAN+rVV10": {"on_each_member's_sign": {"agree": 4, "disagree": 0}, "on_each_pair's_order": {"agree": 6, "disagree": 0}, "mean_difference": 0.233, "mean_absolute_difference_as_percent_of_the_mean_size": 9.4, "mean_absolute_difference_in_changes_between_members_as_percent_of_their_mean_size": 4.3}}}, {"quantity": "the change of the work function, in eV", "methods_and_checks": ["r²SCAN+rVV10, on the lowest structures that a search on learned potentials and DFT's relaxations found. A mean or a change counts from the starting surface. RPBE and rev-vdW-DF2 are single points on the r²SCAN+rVV10 structures and lattice, and of those only rev-vdW-DF2 has dispersion. The cell keeps the untreated lattice, so a modified layer can be strained. Energies have no zero-point, thermal or spin–orbit terms, and none is a barrier. Against measurements, r²SCAN+rVV10 overbound atoms on metals by a mean 12% of their bonds (28% for halogens), where RPBE erred by 5%, and its shifts of levels were off by 38%. Both missed our marks."], "members": [{"member": "F", "r²SCAN+rVV10": 1.75, "RPBE": 1.65, "rev-vdW-DF2": 1.6}, {"member": "Cl", "r²SCAN+rVV10": 0.4, "RPBE": 0.39, "rev-vdW-DF2": 0.26}, {"member": "Br", "r²SCAN+rVV10": 0.04, "RPBE": 0.0, "rev-vdW-DF2": -0.13}, {"member": "I", "r²SCAN+rVV10": -0.65, "RPBE": -0.65, "rev-vdW-DF2": -0.78}], "agreement": {"margin": 0.03, "all methods": {"on_each_member's_sign": {"agree": 3, "disagree": 1}, "on_each_pair's_order": {"agree": 6, "disagree": 0}}, "RPBE against r²SCAN+rVV10": {"on_each_member's_sign": {"agree": 3, "disagree": 0, "too_close_to_tell": 1}, "on_each_pair's_order": {"agree": 6, "disagree": 0}, "mean_difference": -0.0375, "mean_absolute_difference_as_percent_of_the_mean_size": 5.3, "mean_absolute_difference_in_changes_between_members_as_percent_of_their_mean_size": 4.4}, "rev-vdW-DF2 against r²SCAN+rVV10": {"on_each_member's_sign": {"agree": 3, "disagree": 1}, "on_each_pair's_order": {"agree": 6, "disagree": 0}, "mean_difference": -0.147, "mean_absolute_difference_as_percent_of_the_mean_size": 20.8, "mean_absolute_difference_in_changes_between_members_as_percent_of_their_mean_size": 1.7}}}, {"quantity": "the energy to take off RuX(g), in eV", "methods_and_checks": ["r²SCAN+rVV10. Each value is one local removal from the lowest structure that a search found, with ligands from within 5 Å. What stays behind was only relaxed, so a value is an upper bound, and can jump by several eV between members with the atom that was within reach and how well its hole heals. All the methods share those structures, so their agreement doesn't make such a jump a trend in etching. None has been checked against a measurement. RPBE and rev-vdW-DF2 are single points on the r²SCAN+rVV10 structures and lattice, and of those only rev-vdW-DF2 has dispersion. The cell keeps the untreated lattice, so a modified layer can be strained. Energies have no zero-point, thermal or spin–orbit terms, and none is a barrier."], "members": [{"member": "F", "note": "Bonds cut: 9 Ru–Ru. It had 1 of its 1 ligand already.", "r²SCAN+rVV10": 6.99, "RPBE": 5.7, "rev-vdW-DF2": 7.22}, {"member": "Br", "note": "Bonds cut: 9 Ru–Ru and 1 Ru–Br. It had 1 of its 1 ligand already.", "r²SCAN+rVV10": 6.46, "RPBE": 4.83, "rev-vdW-DF2": 6.81}, {"member": "I", "note": "Bonds cut: 9 Ru–Ru and 3 Ru–I. It had 1 of its 1 ligand, but by the net change it left 1 of those behind, and took 1 from other atoms.", "r²SCAN+rVV10": 5.31, "RPBE": 3.81, "rev-vdW-DF2": 5.79}], "agreement": {"margin": 0.03, "all methods": {"on_each_member's_sign": {"agree": 3, "disagree": 0}, "on_each_pair's_order": {"agree": 3, "disagree": 0}}, "RPBE against r²SCAN+rVV10": {"on_each_member's_sign": {"agree": 3, "disagree": 0}, "on_each_pair's_order": {"agree": 3, "disagree": 0}, "mean_difference": -1.47, "mean_absolute_difference_as_percent_of_the_mean_size": 23.6, "mean_absolute_difference_in_changes_between_members_as_percent_of_their_mean_size": 20.2}, "rev-vdW-DF2 against r²SCAN+rVV10": {"on_each_member's_sign": {"agree": 3, "disagree": 0}, "on_each_pair's_order": {"agree": 3, "disagree": 0}, "mean_difference": 0.353, "mean_absolute_difference_as_percent_of_the_mean_size": 5.7, "mean_absolute_difference_in_changes_between_members_as_percent_of_their_mean_size": 14.9}}}, {"quantity": "the energy to take off RuX₄(g), in eV", "methods_and_checks": ["r²SCAN+rVV10. Each value is one local removal from the lowest structure that a search found, with ligands from within 5 Å. What stays behind was only relaxed, so a value is an upper bound, and can jump by several eV between members with the atom that was within reach and how well its hole heals. All the methods share those structures, so their agreement doesn't make such a jump a trend in etching. None has been checked against a measurement. RPBE and rev-vdW-DF2 are single points on the r²SCAN+rVV10 structures and lattice, and of those only rev-vdW-DF2 has dispersion. The cell keeps the untreated lattice, so a modified layer can be strained. Energies have no zero-point, thermal or spin–orbit terms, and none is a barrier."], "members": [{"member": "F", "note": "Bonds cut: 9 Ru–Ru and 7 Ru–F. It had 1 of its 4 ligands, and took 3 from other atoms.", "r²SCAN+rVV10": 6.96, "RPBE": 4.81, "rev-vdW-DF2": 6.81}, {"member": "Cl", "note": "Bonds cut: 8 Ru–Cl and 9 Ru–Ru. It had 1 of its 4 ligands, and took 3 from other atoms.", "r²SCAN+rVV10": 8.84, "RPBE": 5.39, "rev-vdW-DF2": 8.25}, {"member": "Br", "note": "Bonds cut: 9 Ru–Ru and 7 Ru–Br. It had 1 of its 4 ligands, and took 3 from other atoms.", "r²SCAN+rVV10": 8.7, "RPBE": 4.89, "rev-vdW-DF2": 8.04}, {"member": "I", "note": "Bonds cut: 9 Ru–Ru and 9 Ru–I. It had 1 of its 4 ligands, and took 3 from other atoms.", "r²SCAN+rVV10": 7.11, "RPBE": 3.15, "rev-vdW-DF2": 6.65}], "agreement": {"margin": 0.03, "all methods": {"on_each_member's_sign": {"agree": 4, "disagree": 0}, "on_each_pair's_order": {"agree": 5, "disagree": 1}}, "RPBE against r²SCAN+rVV10": {"on_each_member's_sign": {"agree": 4, "disagree": 0}, "on_each_pair's_order": {"agree": 5, "disagree": 1}, "mean_difference": -3.34, "mean_absolute_difference_as_percent_of_the_mean_size": 42.3, "mean_absolute_difference_in_changes_between_members_as_percent_of_their_mean_size": 80.1}, "rev-vdW-DF2 against r²SCAN+rVV10": {"on_each_member's_sign": {"agree": 4, "disagree": 0}, "on_each_pair's_order": {"agree": 5, "disagree": 1}, "mean_difference": -0.465, "mean_absolute_difference_as_percent_of_the_mean_size": 5.9, "mean_absolute_difference_in_changes_between_members_as_percent_of_their_mean_size": 23.0}}}, {"quantity": "the energy to take off RuX₃(g), in eV", "methods_and_checks": ["r²SCAN+rVV10. Each value is one local removal from the lowest structure that a search found, with ligands from within 5 Å. What stays behind was only relaxed, so a value is an upper bound, and can jump by several eV between members with the atom that was within reach and how well its hole heals. All the methods share those structures, so their agreement doesn't make such a jump a trend in etching. None has been checked against a measurement. RPBE and rev-vdW-DF2 are single points on the r²SCAN+rVV10 structures and lattice, and of those only rev-vdW-DF2 has dispersion. The cell keeps the untreated lattice, so a modified layer can be strained. Energies have no zero-point, thermal or spin–orbit terms, and none is a barrier."], "members": [{"member": "Cl", "note": "Bonds cut: 9 Ru–Ru and 6 Ru–Cl. It had 1 of its 3 ligands, and took 2 from other atoms.", "r²SCAN+rVV10": 7.35, "RPBE": 4.59, "rev-vdW-DF2": 7.24}, {"member": "Br", "note": "Bonds cut: 9 Ru–Ru and 5 Ru–Br. It had 2 of its 3 ligands, and took 1 from other atoms.", "r²SCAN+rVV10": 6.99, "RPBE": 3.99, "rev-vdW-DF2": 6.9}, {"member": "I", "note": "Bonds cut: 9 Ru–Ru and 5 Ru–I. It had 1 of its 3 ligands, and took 2 from other atoms.", "r²SCAN+rVV10": 5.56, "RPBE": 2.45, "rev-vdW-DF2": 5.66}], "agreement": {"margin": 0.03, "all methods": {"on_each_member's_sign": {"agree": 3, "disagree": 0}, "on_each_pair's_order": {"agree": 3, "disagree": 0}}, "RPBE against r²SCAN+rVV10": {"on_each_member's_sign": {"agree": 3, "disagree": 0}, "on_each_pair's_order": {"agree": 3, "disagree": 0}, "mean_difference": -2.96, "mean_absolute_difference_as_percent_of_the_mean_size": 44.6, "mean_absolute_difference_in_changes_between_members_as_percent_of_their_mean_size": 19.6}, "rev-vdW-DF2 against r²SCAN+rVV10": {"on_each_member's_sign": {"agree": 3, "disagree": 0}, "on_each_pair's_order": {"agree": 3, "disagree": 0}, "mean_difference": -0.0333, "mean_absolute_difference_as_percent_of_the_mean_size": 1.5, "mean_absolute_difference_in_changes_between_members_as_percent_of_their_mean_size": 11.7}}}]}